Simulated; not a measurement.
{"step": "Si–Si + a free H atom → Si• + H–Si, or a bridge of H", "site": "a vacancy of O", "place": "1.1 Å into the amorphous SiO₂ from interface 2, the N face, (000-1), of GaN under SiO₂", "stack": "SiO₂ on the polar faces of GaN", "series": ["the reactions of one O vacancy (at O246, a vacancy of O) in a stack of SiO₂ on the polar faces of GaN, by the reagent"], "model": "The clean cell has 266 atoms and is 11.5 × 11.5 Å in the plane. It repeats 12 Å of GaN and 13 Å of amorphous SiO₂, with no vacuum. In the plane the GaN has r²SCAN's lattice constant (a = 3.184 Å). The film is one small, fully bonded network of about 2.3 g/cm³, which stands in for the glass. Interface 1 has 12 Ga–O bonds to the film. Interface 2 has seven N–Si and four N–Ga bonds to the film, with four Ga atoms in the film beside it. Both faces' bonding was chosen by counting electrons, to fill every bond and to offset the crystal's polarisation. The cell has one threefold Ga atom and three threefold O atoms. The cell is one of 48 networks that were annealed by switching bonds under a model of springs, with six H atoms on chosen sorts of site. The learned potential PET-MAD relaxed the lowest, and r²SCAN chose among eight for a low energy, a clean gap, a small field in the channel and a usual density. The cell was aged until 47 anneals and pushes with PET-MAD proposed nothing that r²SCAN put 0.01 eV lower. r²SCAN then relaxed its atoms and its period. A real interface has many local structures, and this is only one.", "method": "Plane-wave PAW DFT in our DFT code, with waves that fade out about a cutoff of 510 eV and end at 561, the one k-point (¼, ¼, ¼) and 0.01 eV of Gaussian smearing. A model of springs sketched routes for this step, with its possible partners and the sides from which they meet. A learned potential followed those, and proposed 3 routes. The meta-GGA r²SCAN took a single point at each one's top, and relaxed the ends of each, with all atoms free in a fixed lattice. It ran a climbing-image nudged elastic band of five inner images on 2 of them, and the one with about the lowest top is given, with a preference for the named bonds and for low ends. The screened hybrid HSE06 then relaxed that route's ends and band again. The values in the double range-separated hybrid HISS and the long-range corrected hybrid LC-ωPBE are single points on HSE06's structures. The values in r²SCAN+rVV10 and the GGA RPBE are single points on r²SCAN's structures. The periodic images of each stage's fitted dipole are removed by this study's own model of layered dielectrics. Every functional's start, top and end were solved with a search for lower electronic states. This is one step at one site of one model, and another mechanism can be lower. The energies have no vibrations, tunnelling or temperature.", "known_errors": "Against 10 measured activation energies of H₂'s reaction with dangling bonds and of the H's loss, with zero-point terms, HSE06 was 0.35 eV off on average (16% of their size). That missed our marks, but beat predicting no change between like cases. The others' mean misses were: HISS 0.36 eV (17%), r²SCAN 0.39 eV (18%). At the Si and Ge of a channel, its barriers counted from H₂ in the gas were on average 0.33 eV too low (21%), and its energies to free an H atom 0.48 eV too high (18%). Some of the measured barriers count from H₂ dissolved in the oxide, which could move that first error by 0.1 eV (6%) either way. Those are all in Si, SiGe, SiC or SiO₂, and no other material's, passivant's or step's energy was checked. In 162 cases drawn at random, a wider search from another seed found a top over 0.1 eV lower in r²SCAN for 11, by up to 1.05 eV (65% of its barrier). In 124 cases, VASP's r²SCAN barrier on the same structures differed by 0.01 eV on average (0.9%). A site alone was relaxed once from the clean stack's structure, with no search for lower forms. ", "conventions": "The reaction energy is the end's less the start's. Each is this route's own local minimum, with the reactants or the products side by side, and their lowest form can lie well under it. Atoms keep their numbers in the clean stack, but for added ones and the site's own H, which follow those, and z runs across the layers. Each near atom is given in one periodic image, so a bond may cross the cell's edge. An IAO charge is an atom's charge in our DFT code's intrinsic atomic orbitals.", "bonds_in_HSE06": {"broken": ["Si206–Si209"], "formed": ["Si209–H267"]}, "reaction_energy_eV": {"HSE06": -1.06, "HISS": -1.1, "r²SCAN": -1.19, "r²SCAN+rVV10": -1.18, "RPBE": -0.99}, "eV over the neutral site alone and a free H atom": {"start": {"HSE06": 0.01, "HISS": 0.0, "LC-ωPBE": 0.02, "r²SCAN": -0.08, "r²SCAN+rVV10": -0.15, "RPBE": 0.06}, "top": {"r²SCAN": 0.4}, "end": {"HSE06": -1.05, "HISS": -1.09, "LC-ωPBE": -1.0, "r²SCAN": -1.27, "r²SCAN+rVV10": -1.33, "RPBE": -0.92}}, "agreement_of_the_functionals": {"spread_of_the_barrier": "0.57 eV, or 85% of HSE06's barrier", "all_give_the_reaction_energy_one_sign": true}, "paths": {"HSE06": {"distance_along_it_angstrom": [0.0, 1.14, 2.31, 3.58, 4.55, 5.49, 6.49], "uncorrected_energy_eV": [0.0, 0.05, 0.09, 0.12, 0.18, -1.06], "lengths_angstrom": {"Si206–Si209": [2.37, 2.37, 2.37, 2.36, 2.36, 2.52, 3.23], "Si209–H267": [6.13, 5.06, 4.05, 3.15, 2.59, 1.71, 1.48]}}, "r²SCAN": {"distance_along_it_angstrom": [0.0, 1.03, 2.26, 3.52, 4.54, 5.49, 6.52], "uncorrected_energy_eV": [0.0, 0.03, 0.05, 0.04, 0.07, -1.19], "lengths_angstrom": {"Si206–Si209": [2.38, 2.38, 2.38, 2.37, 2.36, 2.52, 3.24], "Si209–H267": [6.01, 5.22, 4.12, 3.23, 2.61, 1.72, 1.48]}}}, "hydrogen's_vibrations_in_r²SCAN": {"moving_atoms_with_all_others_held": ["H267"], "harmonic_modes_per_cm": {"start": [74, 103, 169], "top": [631, 666, 1169], "end": [897, 940, 2228]}, "note": "The top's unstable mode needs atoms that are held here, so it isn't among these, and the top's zero-point term keeps a mode too many.", "zero_point_energy_to_add_eV": {"barrier": {"H": 0.131, "D": 0.093}, "reverse_barrier": {"H": -0.099, "D": -0.07}, "reaction_energy": {"H": 0.231, "D": 0.163}}}, "rates": {"about": "Estimates as (kT/h) exp(−barrier/kT), with any zero-point term above, and with no entropy or tunnelling. They are for atoms that already lie as at that end, so the supply of a reactant isn't in them. A barrier under 0.15 eV has none, nor has a path with no top between its ends, or an end that is held or that lies over a dip. The isotope ratio is from the harmonic partition functions of the modes above. An error of 0.1 eV is a factor of 18 at 125 °C, and of 6 at 400 °C.", "forward at 125 °C": {"spread_in_decades": 7.2, "rate_over_that_with_D_for_every_moving_H": 0.6}, "forward at 400 °C": {"spread_in_decades": 4.2, "rate_over_that_with_D_for_every_moving_H": 0.8}, "reverse at 125 °C": {"spread_in_decades": 8.0, "rate_over_that_with_D_for_every_moving_H": 2.0}, "reverse at 400 °C": {"spread_in_decades": 4.8}}, "electrons_in_HSE06": {"gap of GaN, eV": 3.21, "start": {"iao_charges": {"H267": 0.01, "Si206": 1.25, "Si209": 1.32}, "hirshfeld_spins": {"H267": 0.88}, "localised orbitals over the valence edge of GaN": [{"eV": 0.38, "spin": "down", "filling": 1.0, "largest_shares": {"Si206": 0.2, "O170": 0.18, "Si209": 0.17, "O160": 0.09}}, {"eV": 0.38, "spin": "up", "filling": 1.0, "largest_shares": {"Si206": 0.2, "O170": 0.18, "Si209": 0.17, "O160": 0.09}}]}, "top": {"iao_charges": {"H267": -0.15, "Si206": 1.22, "Si209": 1.35}, "hirshfeld_spins": {"O170": 0.31, "H267": 0.24, "Si209": 0.1, "O162": 0.1}, "localised orbitals over the valence edge of GaN": [{"eV": 0.91, "spin": "up", "filling": 1.0, "largest_shares": {"Si206": 0.28, "Si209": 0.15, "O170": 0.14, "O160": 0.07}}, {"eV": 1.22, "spin": "down", "filling": 1.0, "largest_shares": {"Si206": 0.21, "H267": 0.19, "Si209": 0.13, "O170": 0.09}}, {"eV": 2.65, "spin": "down", "filling": 0.0, "largest_shares": {"H267": 0.3, "O170": 0.28, "Si206": 0.09, "O162": 0.09}}]}, "end": {"iao_charges": {"H267": -0.2, "Si206": 1.31, "Si209": 1.46}, "hirshfeld_spins": {"O170": 0.11, "O160": 0.08}, "localised orbitals over the valence edge of GaN": [{"eV": 2.43, "spin": "up", "filling": 1.0, "largest_shares": {"Si206": 0.45, "O170": 0.14, "O160": 0.09, "N11": 0.08}}]}}, "ends_in_HSE06": {"start": [{"atom": "H267", "bonds_angstrom": {}}, {"atom": "Si206", "bonds_angstrom": {"O160": 1.573, "O251": 1.667, "N11": 1.798, "Si209": 2.373}, "bond_angles_degrees": [100.6, 103.3, 103.6, 106.8, 115.1, 125.0]}, {"atom": "Si209", "bonds_angstrom": {"O170": 1.591, "O162": 1.592, "N5": 1.819, "Si206": 2.373}, "bond_angles_degrees": [95.7, 99.5, 104.8, 112.5, 113.1, 130.5]}], "end": [{"atom": "H267", "bonds_angstrom": {"Si209": 1.478}}, {"atom": "Si206", "bonds_angstrom": {"O160": 1.583, "O251": 1.668, "N11": 1.817}, "bond_angles_degrees": [101.9, 108.3, 113.0]}, {"atom": "Si209", "bonds_angstrom": {"H267": 1.478, "O162": 1.583, "O170": 1.608, "N5": 1.81}, "bond_angles_degrees": [103.0, 108.7, 108.7, 109.1, 110.2, 116.3]}]}, "near_atoms_in_HSE06_angstrom": {"start": {"H267": [-4.02, -0.46, -3.31], "Si209": [0.56, 1.83, 0.07], "O170": [0.72, -0.57], "H176": [1.26, -1.46, 1.09], "H175": [-1.93, -0.8], "O162": [-0.91, 1.83, -0.54], "N5": [0.31, 1.58, 1.86], "Ga18": [-0.15, -0.18, 2.54], "O213": [0.27, -2.67, -0.07], "N4": [1.19, -1.47, 2.11], "N2": [-1.91, -0.71, 1.98], "O171": [2.64, -1.55, -0.52], "O244": [0.59, -1.71, -2.43], "Si186": [1.43, -2.36, -1.23], "Ga169": [3.19, 0.22, -0.1], "O163": [-3.74, 0.77, -0.45], "Ga23": [2.08, 2.0, 2.56], "Ga21": [-1.05, 2.87, 2.41], "Si206": [2.2, 3.53, 0.13], "O251": [3.55, 2.68, -0.35], "O252": [-1.75, -2.59, -3.7], "N11": [2.48, 1.89], "N6": [-0.65, 4.64, 1.53], "Si179": [-1.23, 4.87, -0.27], "O249": [-0.3, 4.82, -1.61], "O160": [4.96, -0.52], "Ga157": [2.56, -4.74, -0.23], "Ga24": [1.13, 5.14, 2.35], "Si192": [5.09, 3.2, -0.09], "Ga27": [4.26, 4.36, 2.47], "O255": [4.83, 4.78, -0.23], "O256": [4.9, 0.44, -4.94]}, "top, those over 0.1 Å from the start": {"H267": [0.0, 0.0, 0.0], "Si209": [0.48, 1.64, 0.07], "O170": [0.97, -0.8], "O162": [-0.92, -0.57], "O171": [2.56, -1.46, -0.51]}, "end, those over 0.1 Å from the start": {"H267": [-0.14, 0.05], "Si209": [0.2, 1.12, 0.07], "O170": [1.31, -0.6], "O162": [-0.99, 1.92, -0.6], "N5": [0.26, 1.83], "O213": [0.31, -0.05], "O171": [2.44, -1.3, -0.52], "O244": [0.45, -1.7, -2.37], "Ga169": [3.19, 0.38, -0.12], "Si206": [2.28, 3.58, 0.03], "O251": [3.66, 2.73, -0.37], "O160": [2.22, 5.02, -0.64], "Si192": [5.17, 3.25, -0.08], "O255": [4.93, 4.82, -0.23]}}, "other_routes_in_r²SCAN": ["Its top lies 0.50 eV under the given one's, and in it Si206–Si209 doesn't change as named.", "Its start had the H atom bonded to the stack, and not free."], "run_times": ["r²SCAN relaxation in our DFT code (266 atoms): 59 s on 16 vCPUs (AMD EPYC).", "r²SCAN single point with a search for lower states in our DFT code, 5 runs (265 to 266 atoms): 203 to 444 s each on 16 vCPUs (AMD EPYC, Intel Xeon).", "sketches of the reaction's routes from a model of springs: 7 s on 2 vCPUs (AMD EPYC).", "searches for saddles and their ends with a learned potential, and not DFT (266 atoms): 68 s on one shared H100.", "r²SCAN single point in our DFT code, 3 runs (266 atoms): 113 to 199 s each on 16 vCPUs (AMD EPYC, Intel Xeon).", "r²SCAN relaxation of a reaction's end in our DFT code, 8 runs (265 to 266 atoms): 249 to 1,278 s each on 16 vCPUs (AMD EPYC, AMD EPYC 9755, Intel Xeon).", "r²SCAN elastic band in our DFT code, 2 runs (266 atoms): 687 to 2,095 s each on 32 vCPUs (AMD EPYC, Intel Xeon).", "HSE06 relaxation in our DFT code (266 atoms): 371 s on 16 vCPUs (AMD EPYC).", "HSE06 single point with a search for lower states in our DFT code (266 atoms): 41 s on one H200.", "HSE06 relaxation of a reaction's end in our DFT code, 2 runs (266 atoms): 508 to 832 s each on 32 vCPUs (AMD EPYC, AMD EPYC 9755).", "HSE06 elastic band in our DFT code (266 atoms): 331 s on one H100.", "HSE06 single point with a search for lower states in our DFT code, 3 runs (266 atoms): 1,094 to 1,983 s each on 32 vCPUs (AMD EPYC, Intel Xeon).", "HSE06 relaxation of a reaction's end in our DFT code (265 atoms): 20 s on one H100.", "HSE06 single point with a search for lower states in our DFT code (265 atoms): 40 s on one H100.", "HISS single point with a search for lower states in our DFT code, 3 runs (266 atoms): 680 to 1,252 s each on 32 vCPUs (AMD EPYC).", "HISS single point with a search for lower states in our DFT code (266 atoms): 93 s on one H200.", "HISS single point with a search for lower states in our DFT code (265 atoms): 58 s on one H100.", "RPBE single point with a search for lower states in our DFT code, 5 runs (265 to 266 atoms): 106 to 420 s each on 16 vCPUs (AMD EPYC, AMD EPYC 9R45, Intel Xeon).", "r²SCAN+rVV10 single point with a search for lower states in our DFT code, 5 runs (265 to 266 atoms): 152 to 449 s each on 16 vCPUs (AMD EPYC).", "LC-ωPBE single point with a search for lower states in our DFT code, 4 runs (265 to 266 atoms): 2,022 to 5,805 s each on 32 vCPUs (AMD EPYC, Intel Xeon).", "LC-ωPBE single point with a search for lower states in our DFT code (266 atoms): 81 s on one H200.", "r²SCAN displacements of hydrogen in our DFT code, 3 runs (266 atoms): 472 to 824 s each on 16 vCPUs (AMD EPYC, Intel Xeon)."]}